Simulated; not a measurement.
{"formula": "CaVO3", "space_group": "Pnma", "property": "dielectric response", "method": {"name": "PBEsol+U (U = 2.4 eV on V) perturbation theory, at 0 K, in its magnetic order", "program": "dft", "known_error": "In our tests of PBEsol on magnetic insulators, nearly all with a U, the electronic permittivity was typically 17% above the measured one (17 crystals, whose mean errors ran from 5 to 40%), and the static one typically 15% off, mostly too high, and at worst by about 43% (19, many measured at room temperature)."}, "notes": ["The indices and the reflectance, at normal incidence, hold well below the gap and above the vibrations, and the polarisability is by Clausius and Mossotti's relation. A single permittivity is a mean over directions, and the single index and the reflectance follow from the mean electronic permittivity. The principal indices are listed lowest first, and the birefringence is their spread.", "Tensors have x along a and y in the plane of a and b, and a Born tensor is that of the atom at its site's listed position, with a row for each direction of the field. An element's sites are numbered in the structure's order.", "The listed frequencies are harmonic, at Γ and transverse, with each degenerate set given once. Stability away from Γ wasn't calculated.", "The remaining notes are on the crystal's structure and ground state.", "r²SCAN+U can choose the wrong magnetic order, or give one to a crystal that really has none.", "A U can give moments to a compound with one d electron that really has none, as it does the metal SrVO₃, and VO₂, whose ions really pair."], "caution": "Some of these results are doubtful; see the notes after them.", "structure": {"cell": {"a": 5.304, "b": 7.666, "c": 5.296}, "sites": [["Ca", "4c", 0.036, 0.25, 0.4959], ["V", "4a", 0, 0, 0], ["O", "4c", 0.4849, 0.25, 0.5682], ["O", "8d", 0.2188, 0.5347, 0.7016]], "relaxed_in": "r²SCAN+U (U = 1 eV on V)", "starting_structure": "a calculated one from the Materials Project"}, "values": {"static_permittivity": 52.6, "electronic_permittivity": 9.07, "ionic_permittivity": 43.5, "refractive_index": 3.01, "principal_refractive_indices": [2.778, 3.088, 3.155], "birefringence": 0.377, "reflectance_below_the_gap": 0.251, "electronic_polarisability_Å3_per_formula_unit": 9.26, "static_permittivity_tensor": [[63.2, 0, 0], [0, 36.9, 0], [0, 0, 57.6]], "electronic_permittivity_tensor": [[9.95, 0, 0], [0, 7.72, 0], [0, 0, 9.53]], "born_charges_e": [{"site": "Ca", "mean": 2.55, "tensor": [[2.65, 0, 0.54], [0, 2.46, 0], [-0.23, 0, 2.53]]}, {"site": "V", "mean": 6.4, "tensor": [[6.96, 0.61, 0.98], [0.06, 6.11, -0.53], [2.05, 0.77, 6.14]]}, {"site": "O1", "mean": -2.82, "tensor": [[-1.75, 0, 0.15], [0, -5.01, 0], [0.29, 0, -1.7]]}, {"site": "O2", "mean": -3.06, "tensor": [[-3.93, 0.37, 1.64], [0.16, -1.78, 0.09], [1.9, -0.23, -3.48]]}], "infrared_active_frequencies_cm-1": [146, 150, 166, 188, 209, 212, 222, 238, 260, 274, 296, 299, 314, 346, 362, 372, 396, 408, 456, 471, 516, 528, 545, 557, 560], "permittivity_that_each_adds": [3.28, 5.31, 0.79, 0.48, 0.82, 9.31, 1.17, 8.16, 2.49, 2.34, 5.11, 0.0, 0.03, 0.59, 0.64, 0.3, 0.14, 0.18, 0.0, 0.0, 0.09, 0.06, 0.58, 0.7, 0.95], "other_optical_frequencies_cm-1": [135, 143, 160, 160, 163, 182, 184, 198, 202, 221, 235, 239, 241, 266, 297, 309, 328, 329, 337, 403, 423, 438, 448, 473, 495, 521, 534, 542, 557, 706, 740, 762], "highest_polar_longitudinal_frequency_cm-1": 718}, "ground_state": {"method": "r²SCAN+U", "program": "dft", "energy_above_hull_meV_per_atom": 0, "magnetic_order": "antiferromagnetic"}, "notes_on_the_results": {"notes": ["Perturbation theory here doesn't take r²SCAN+U with spin, so the crystal was relaxed again in PBEsol+U, with a U of 2.4 eV on V. These results are for that crystal, and the structure that is given is the one from which it began. The new cell is 1.1% smaller, and its gap on the k-mesh is 0.34 eV.", "Of the 43.5 that the ions add to the mean permittivity, 9.31 comes from the vibration at 212 cm⁻¹ (kinetic energy 48% Ca and 44% O), 8.16 from that at 238 cm⁻¹ (50% V and 44% O) and 5.31 from that at 150 cm⁻¹ (74% Ca, 13% V and 13% O). The lowest vibration that adds 0.1 or more is at 146 cm⁻¹ (56% Ca, 22% O and 22% V), and adds 3.28. The polar vibrations' mean frequency, weighted by what each adds and taken over inverse squares, is 211 cm⁻¹.", "The lowest optical vibration's kinetic energy is 43% Ca, 33% O and 24% V, and the highest one's 100% O.", "With so narrow a gap the electronic permittivity can be far off.", "Whether it has a gap depends on its magnetic state, since it is a metal in at least one other that was tried.", "The structure's symmetry forbids piezoelectricity.", "A separate calculation in HSE06, on the structure that is given, gave a mean electronic permittivity of 5.76. HSE06 was usually the nearer to measurement in our tests on magnets, so this record's electronic permittivity and indices may be too high by more than its known error says. But with so narrow a gap HSE06's can be far off too."]}, "run_times": {"this_property": ["PBEsol+U single point, 4 runs (20 atoms, spin-polarised): from 9 s (24 k-points, light settings) to 30 s (36 k-points) on 4 vCPUs (Intel Xeon), summing to 71 s.", "PBEsol+U single point, 2 runs (20 atoms, spin-polarised): 16 s (192 k-points) and 28 s (200 k-points) on 16 vCPUs.", "PBEsol+U search for the lowest filling of the orbitals, 2 runs (20 atoms, 18 k-points, spin-polarised, light settings): 11 to 79 s each on 4 vCPUs (Intel Xeon).", "PBEsol+U relaxation (20 atoms, 96 k-points, spin-polarised, 6 steps): 55 s on 16 vCPUs (AMD EPYC).", "PBEsol+U single point with band energies, 3 runs (20 atoms, 200 k-points, spin-polarised): from 13 s (bands at 10 k-points) to 73 s (bands at 182 k-points) on 16 vCPUs (AMD EPYC), summing to 1.8 min.", "PBEsol+U DFPT Γ-point phonons, permittivity and Born charges with their ground state (20 atoms, 200 k-points, 800-point k-mesh for the field's response in a reduced basis, spin-polarised): 15 min on 32 vCPUs (AMD EPYC).", "Together these used 9.3 vCPU-hours."]}}